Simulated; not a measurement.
{"formula": "BaMn2As2", "space_group": "I4/mmm", "property": "the band gap as a Kohn–Sham gap plus an explicit derivative discontinuity", "method": {"name": "the GLLB-SC potential, starting from the crystal as relaxed in r²SCAN", "program": "GPAW 26.7.0", "run_in": "GLLB-SC", "in_general": "Kuisma and colleagues' potential (2010) models exact exchange, and jumps when an electron is added. It runs self-consistently on the ground state's structure, in any antiferromagnetic order, without spin–orbit coupling. Against measured gaps (Tran and Blaha's list, 2017), at measured cells, ours err by 0.35 eV without bias for 29 common s–p semiconductors. They average 0.8 eV too high for 19 wide-gap insulators, and 0.9 too low for four copper(I) compounds. GPAW gives the levels and the discontinuity, and our own scripts find the band edges. Any check in JDFTx uses pseudopotentials from an atomic solver of our own, since it can't read GPAW's files.", "caveats": ["GLLB-SC is erratic for antiferromagnets. In our tests Fe₂O₃'s gap lay 2.8 eV over the measured one, and those of MnO, Cr₂O₃, CoO and NiO 0.3 to 1.3 under."]}, "notes": ["GLLB-SC is erratic for antiferromagnets. In our tests Fe₂O₃'s gap lay 2.8 eV over the measured one, and those of MnO, Cr₂O₃, CoO and NiO 0.3 to 1.3 under. Where a second program found a gap too, that differed from GPAW's by up to 0.9 eV."], "caution": "Some of these results are doubtful; see the notes after them.", "values": {"band_gap_in_GLLB-SC_in_eV": 1.27, "excess_of_the_least_direct_gap_over_the_band_gap_in_GLLB-SC_in_eV": 0.35}, "structure": {"cell": {"a": 4.162, "c": 13.491}, "sites": [["Ba", "2a", 0, 0, 0], ["Mn", "4d", 0, 0.5, 0.25], ["As", "4e", 0, 0, 0.3593]], "relaxed_in": "r²SCAN", "starting_structure": "a calculated one from the Materials Project"}, "notes_on_the_results": {"notes": ["Band gap in GLLB-SC, by GPAW, on the structure and in the magnetic order that r²SCAN gave: 1.27 eV, indirect, from a point near k = (0.05, 0.04, 0) to the zone-boundary point k = (0, 0, 1). The least direct gap is 1.62 eV, at the zone-boundary point k = (0, 0, 1). It began from free atoms with the ground state's moments, so a shell that has a choice of orbitals may have filled others than the ground state's. Here k is in the reciprocal axes of the conventional cell.", "The Kohn–Sham levels lie 0.88 eV apart, and the derivative discontinuity raises the empty ones by 0.39 eV.", "Band gap in r²SCAN itself, by our DFT code in the ground state: 0.59 eV, indirect, from Γ to a point near k = (0, 0, 0.65).", "Moments within atomic spheres in GLLB-SC: Mn 4.51 μB (r²SCAN has 3.94)."], "on_the_method": {"caveats": ["The least direct gap is 1.62 eV, at the zone-boundary point k = (0, 0, 1). It began from free atoms with the ground state's moments, so a shell that has a choice of orbitals may have filled others than the ground state's."]}}, "run_times": {"this_calculation": ["GPAW, GLLB-SC ground state and band-edge search (5 atoms, 147 k-points, spin-polarised): 6.8 min on 16 vCPUs (Intel Xeon)."]}}